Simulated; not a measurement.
{"formula": "C6H5N3", "space_group": "P2_1/m", "property": "refractive index and optical absorption", "method": {"name": "r²SCAN+rVV10 by independent particles, moved to HSE06's gap, without excitons, local fields, phonons or spin–orbit coupling", "program": "dft", "known_error": "In our tests on three crystals of molecules or rare-gas atoms the refractive index was 6 to 9% too high, partly because their relaxed cells are denser than the measured ones."}, "notes": ["Local fields, which are strong in a molecule or a molecular ion, would lower the index most along its bonds, and can halve the birefringence.", "The onsets rest on HSE06's gap, which is too narrow in such crystals, and leave out excitons, which lower a real edge and so take back much of that error, or reverse it. In our two tests, that gap lay 0.3 and 0.4 eV above the measured edge of absorption.", "Coordinates of k are in the reciprocal axes of the conventional cell.", "The remaining notes are on the crystal's structure and ground state.", "In a crystal of molecules, the gap in r²SCAN+rVV10 was typically 35 to 45% narrower than by G₀W₀ in our tests."], "caution": "The crystal's structure or ground state is in some doubt; see the notes after the results.", "structure": {"cell": {"a": 3.784, "b": 7.747, "c": 9.302, "beta": 84.87}, "sites": [["C", "2e", 0.0952, 0.25, 0.1547], ["C", "2e", 0.2834, 0.25, 0.0169], ["C", "2e", 0.4316, 0.25, 0.8964], ["C", "2e", 0.6938, 0.25, 0.4098], ["C", "4f", 0.0134, 0.5974, 0.7738], ["H", "2e", 0.5562, 0.25, 0.789], ["H", "4f", 0.0578, 0.5264, 0.1773], ["H", "4f", 0.3799, 0.1349, 0.5701], ["N", "2e", 0.4883, 0.25, 0.5346], ["N", "4f", 0.2092, 0.5952, 0.6488]], "relaxed_in": "r²SCAN+rVV10", "starting_structure": "a measured one from the Crystallography Open Database"}, "values": {"refractive_index_at_long_wavelengths": 1.88, "electronic_permittivity": 3.53, "refractive_index_at_589_nm": 1.96, "refractive_index_at_589_nm_by_polarisation": {"at 27° from a": 1.52, "along b": 1.83, "at 32° from c": 2.42}, "birefringence_at_long_wavelengths": 0.784, "birefringence_at_589_nm": 0.904, "abbe_number": 15, "onset_of_direct_absorption_at_1_per_μm_eV": 4.13, "onset_above_band_gap_eV": 0.22, "onset_of_direct_absorption_at_10_per_μm_eV": 4.21, "direct_absorption_at_589_nm_per_μm": 0, "efficiency_of_an_ideal_solar_cell_0.5_μm_thick_by_direct_absorption_percent": 0.0}, "ground_state": {"method": "r²SCAN+rVV10", "program": "dft", "energy_above_hull_meV_per_atom": 308, "magnetic_order": "none"}, "notes_on_the_results": {"notes": ["Every transition is moved up by 0.83 eV, which makes the least direct gap 4.03 eV, as in HSE06. The band gap in HSE06 is 3.91 eV, and without phonons nothing is absorbed between the two.", "The transition across r²SCAN+rVV10's least direct gap, at the zone-boundary point k = (0.5, 0, 0), is forbidden or nearly so: its Kane energy 2|p|²/m is under 0.01 eV. The first transition at that point whose mean Kane energy is 1 eV or more lies 0.44 eV higher.", "Some polarisation reaches 1 per μm at 4.11 eV, and at 4.27 eV all of them do, a spread of 0.16 eV. The first polarisation lies along b and the last at 17° from a, 90° apart.", "Up to 11 eV, the mean ε₂, smoothed by 0.1 eV, has 5 peaks, of which the lowest in energy and the most prominent are 12 at 4.8 eV, 3.8 at 7.2 eV, 3.1 at 8.1 eV and 1.4 at 9.7 eV.", "The remaining notes are on the crystal's structure and ground state.", "Its volume ends 6% smaller and its cell's a ends 13% shorter than in the measured structure from which it began. The calculation leaves out thermal and zero-point expansion."]}, "run_times": {"this_property": ["HSE06 single point with band energies (28 atoms, 20 k-points, bands at 9 k-points): 15 s on 16 vCPUs (AMD EPYC).", "r²SCAN+rVV10 single point with independent-particle optics (28 atoms, 72 k-points, 36-point k-mesh for the optics, 111 bands, k·p interpolation between the k-points): 16 s on 16 vCPUs (AMD EPYC).", "r²SCAN+rVV10 single point with independent-particle optics (28 atoms, 72 k-points, 1 k-point for the optics, 40 empty bands): 11 s on 16 vCPUs (AMD EPYC).", "Together these used 11 vCPU-minutes."]}}